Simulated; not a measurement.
{"formula": "Be2SnSiAs4", "space_group": "I-4", "property": "Seebeck coefficient against doping and temperature", "of": {"carriers": "holes"}, "method": {"name": "Boltzmann equation at a constant relaxation time, on HSE06's bands with spin–orbit coupling, as our own script fitted them to its levels and r²SCAN's", "program": "The DFT code and BoltzTraP2 26.3.1", "known_error": "In our tests on 16 doped crystals with gaps under 1 eV in r²SCAN, it missed 66 measured coefficients by 20 μV/K in the median, and nine in ten by under 70."}, "notes": ["Each mass is that of one parabolic band with as many holes and the same conductivity or Seebeck coefficient.", "The values without an axis are for grains of all orientations side by side.", "While one sign of carrier conducts, the coefficient depends on how the relaxation time changes with energy, and not on its length. The second set of values has scattering in proportion to the density of states, which in doped crystals missed measurements by more, nearly always falling short, and sometimes had the wrong sign.", "Doping only moves the Fermi level in the static crystal's bands, which is crude at 10²¹ per cm³. Phonon drag and polarons are left out, and whether the crystal can be so doped or so heated isn't calculated.", "The remaining notes are on the crystal's structure and ground state.", "With spin–orbit coupling a gap in r²SCAN is usually too narrow, so it needn't be nearer the real one than the gap without."], "caution": "Some of these results are doubtful; see the notes after them.", "values": {"net_doping_per_cm3": [1e+18, 1e+19, 1e+20, 1e+21], "seebeck_coefficient_microvolt_per_K": {"300 K": [359, 195, 95, 34], "600 K": [516, 326, 170, 68], "900 K": [601, 406, 228, 99]}, "seebeck_coefficient_with_scattering_by_density_of_states_microvolt_per_K": {"300 K": [254, 92, 40, 12], "600 K": [386, 201, 81, 27], "900 K": [473, 281, 126, 43]}, "seebeck_coefficient_by_axis_microvolt_per_K": {"a": {"300 K": [355, 193, 96, 33], "600 K": [515, 325, 169, 66], "900 K": [600, 405, 227, 97]}, "c": {"300 K": [367, 200, 93, 36], "600 K": [519, 328, 171, 71], "900 K": [605, 410, 232, 103]}}, "conductivity_over_relaxation_time_1e18_per_ohm_m_s": {"300 K": [0.086, 0.78, 6.7, 56], "600 K": [0.071, 0.7, 6.5, 56], "900 K": [0.065, 0.65, 6.2, 55]}, "conductivity_over_relaxation_time_by_axis_1e18_per_ohm_m_s": {"a": {"300 K": [0.093, 0.83, 7.1, 59], "600 K": [0.076, 0.74, 6.9, 58], "900 K": [0.069, 0.69, 6.6, 57]}, "c": {"300 K": [0.072, 0.68, 5.8, 52], "600 K": [0.062, 0.61, 5.7, 52], "900 K": [0.058, 0.57, 5.5, 51]}}, "undoped_seebeck_coefficient_microvolt_per_K": {"600 K": 27, "900 K": 48}, "undoped_seebeck_coefficient_with_scattering_by_density_of_states_microvolt_per_K": {"600 K": -102, "900 K": -108}, "undoped_seebeck_coefficient_by_axis_microvolt_per_K": {"a": {"600 K": -90, "900 K": -42}, "c": {"600 K": 444, "900 K": 364}}, "undoped_conductivity_over_relaxation_time_1e18_per_ohm_m_s": {"600 K": 2.2e-05, "900 K": 0.0023}, "undoped_conductivity_over_relaxation_time_by_axis_1e18_per_ohm_m_s": {"a": {"600 K": 2.5e-05, "900 K": 0.0027}, "c": {"600 K": 1.4e-05, "900 K": 0.0015}}, "undoped_carriers_of_each_sign_per_cm3": {"600 K": 150000000000000.0, "900 K": 1.8e+16}, "fermi_level_below_the_valence_band_top_eV": {"300 K": [-0.03, 0.04, 0.16, 0.44], "600 K": [-0.15, -0.02, 0.13, 0.43], "900 K": [-0.3, -0.12, 0.09, 0.42]}, "conductivity_mass_in_electron_masses": {"300 K": [0.33, 0.36, 0.42, 0.5], "600 K": [0.4, 0.4, 0.43, 0.5], "900 K": [0.43, 0.43, 0.45, 0.51]}, "seebeck_mass_in_electron_masses": {"300 K": [0.35, 0.43, 0.73, 1.1], "600 K": [0.6, 0.63, 0.79, 1.2], "900 K": [0.77, 0.79, 0.88, 1.2]}, "highest_power_factor_over_relaxation_time_1e10_W_per_m_K2_s": {"300 K": 6.6, "600 K": 26, "900 K": 54}, "doping_at_that_power_factor_per_cm3": {"300 K": 7e+20, "600 K": 1e+21, "900 K": 1e+21}, "seebeck_coefficient_at_that_power_factor_microvolt_per_K": {"300 K": 41, "600 K": 68, "900 K": 99}, "with_a_coefficient_of_at_least_100_microvolt_per_K": {"highest_power_factor_over_relaxation_time_1e10_W_per_m_K2_s": {"300 K": 5.9, "600 K": 24, "900 K": 54}, "doping_at_that_power_factor_per_cm3": {"300 K": 9e+19, "600 K": 4e+20, "900 K": 1e+21}, "seebeck_coefficient_at_that_power_factor_microvolt_per_K": {"300 K": 101, "600 K": 100, "900 K": 100}}, "gap_of_these_bands_eV": 1.2}, "structure": {"cell": {"a": 5.475, "c": 10.974}, "sites": [["Be", "2a", 0, 0, 0], ["Be", "2c", 0, 0.5, 0.25], ["Sn", "2b", 0, 0, 0.5], ["Si", "2d", 0, 0.5, 0.75], ["As", "8g", 0.2164, 0.23, 0.1322]], "relaxed_in": "r²SCAN", "starting_structure": "a calculated one from the Open Quantum Materials Database"}, "ground_state": {"method": "r²SCAN", "program": "dft", "energy_above_hull_meV_per_atom": 14, "magnetic_order": "none"}, "notes_on_the_results": {"notes": ["The bands are r²SCAN's, corrected by a fit to HSE06's own levels at 46 k-points. Near the edges the fit misses a point that is left out of it by about 2 meV, on average.", "The bands have a gap of 1.20 eV, against a gap of 0.85 eV in r²SCAN with spin–orbit coupling.", "Within 0.3 eV of their top, the valence bands have maxima at Γ (one valley) and at Γ (one valley, 0.12 eV lower).", "The sums count the calculated bands' states within 1.2 eV of the band edges, with BoltzTraP2's limit on the Fermi function's argument (fd._FD_XMAX) set to 60. For the second set, our script finds the mean squared velocity at each energy in bins of 0.005 meV, on up to eight randomly shifted k-meshes.", "BoltzTraP2 interpolated the bands from 320 k-points that symmetry leaves distinct, and misses further points near the edges by about 1 meV. As a check, the sums were repeated with those further points in the interpolation, with other random shifts. That changes the given tables of Seebeck coefficients and conductivities by 6% or less, with a coefficient's size taken as at least 86 μV/K and at most 500.", "The undoped values hang on the gap, and the coefficient above all on the assumption that electrons and holes have the same relaxation time. At 600 and 900 K the two sets disagree even in its sign, so the bands alone don't settle it. At 600 and 900 K they hold only for a perfect crystal, since a real one's defects can outnumber so few carriers. At 300 K so few carriers cross the gap that they aren't given.", "The highest power factor is sought among the dopings of 10¹⁷ to 10²¹ per cm³ that give the coefficient the carriers' own sign, and leave the Fermi level within 0.5 eV of the gap. At 600 and 900 K it is still rising at one of those limits. At 300, 600 and 900 K its coefficient is under 100 μV/K in size, so the carriers' own conduction of heat would leave a poor thermoelectric.", "The remaining notes are on the crystal's structure and ground state.", "At its size, the gap in r²SCAN is typically 20 to 40% too narrow, by our tests, and can be under half the real one."]}, "run_times": {"this_property": ["r²SCAN+SOC single point with band energies, 4 runs (8 atoms, 75 k-points): from 13 s (bands at 25 k-points) to 35 s (bands at 145 k-points) on 16 vCPUs (AMD EPYC), summing to 94 s.", "r²SCAN+SOC single point with band energies, 3 runs (8 atoms, 75 k-points): from 18 s (bands at 5 k-points) to 22 s (bands at 9 k-points) on 4 vCPUs (AMD EPYC), summing to 61 s.", "Gaussian-process model of a hybrid's correction to the bands, 3 runs: 2 s each on 4 vCPUs (AMD EPYC), summing to 6 s.", "HSE06+SOC single point with band energies, 2 runs (8 atoms, 32 k-points, light settings): 89 s (bands at 17 k-points) and 3.3 min (bands at 21 k-points) on 16 vCPUs (AMD EPYC).", "BoltzTraP2, band interpolation and Boltzmann transport, 2 runs (8 atoms, 16 bands): 46 s (320 irreducible k-points) and 47 s (356 irreducible k-points) on 4 vCPUs (Intel Xeon).", "BoltzTraP2, band interpolation and search for valleys (8 atoms, 16 bands, 320 irreducible k-points): 19 s on 4 vCPUs (AMD EPYC).", "Together these used 1.9 vCPU-hours."]}}